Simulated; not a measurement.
{"formula": "Cu2MgSnSe4", "space_group": "I-4", "property": "surface energy and band edges", "of": {"face": "(1 2 3)", "terminations": ["Cu, with Se at 0.22 Å and Mg at 0.54 Å beneath it as cut", "Se, with Cu at 0.36 Å beneath it as cut"]}, "method": {"name": "r²SCAN on a slab", "program": "dft"}, "notes": ["The cut breaks 5.6 Cu–Se (2.42 to 2.43 Å), 2.2 Sn–Se (2.58 Å) and 1.1 Mg–Se (2.57 Å) bonds per nm², for the two new faces together.", "The slab's two sides differ, so its energy and stress are their means, and any pair of numbers is in the order of the terminations.", "The slab is bare and stoichiometric. A learned potential (PET-OMat) chose its cut.", "The values leave out spin–orbit coupling.", "The remaining notes are on the crystal's structure and ground state.", "r²SCAN puts Cu's and Ag's filled d levels too high, so such a compound's gap is typically 0.6 to 1.1 eV too narrow, and can close."], "caution": "Some of these results are doubtful; see the notes after them.", "structure": {"cell": {"a": 5.754, "c": 11.597}, "sites": [["Cu", "2a", 0, 0, 0], ["Cu", "2c", 0, 0.5, 0.25], ["Mg", "2b", 0, 0, 0.5], ["Sn", "2d", 0, 0.5, 0.75], ["Se", "8g", 0.2267, 0.25, 0.1239]], "relaxed_in": "r²SCAN", "starting_structure": "a calculated one from the Open Quantum Materials Database", "slab": {"atoms": 64, "thickness_A": 17.1, "surface_cell": {"a": 7.08, "b": 12.87, "gamma": 100.5}}}, "values": {"mean_surface_energy_J_per_m2": null, "ionisation_energy_eV": null, "electron_affinity_eV": null}, "ground_state": {"method": "r²SCAN", "program": "dft", "energy_above_hull_meV_per_atom": 21, "magnetic_order": "none"}, "notes_on_the_results": {"notes": ["As cut, the slab seems to have an electric field inside, from a polar cut or from charge that passes between its sides, and it wasn't relaxed. Another termination of this face needn't have one. Such a field tilts a slab's levels, and makes its energy depend on its thickness. So its figures are unreliable, and none is given as a value."], "on_the_method": {"known_error": "None applies, since it gives no value."}}, "run_times": {"this_property": ["The learned potential PET-OMat, first guess at the structure, which DFT may not use (8 atoms): 13 s on 4 vCPUs (AMD EPYC).", "The learned potential PET-OMat, screening and relaxations of candidate slabs, 5 runs (at most 128 atoms): from 62 s (1 face) to 6.1 min (14 faces) on 16 vCPUs, summing to 13 min.", "r²SCAN single point, 30 runs: from 27 s (16 atoms, 84 k-points) to 6.2 min (64 atoms, 40 k-points, cell with vacuum) on 16 vCPUs (AMD EPYC), summing to 63 min.", "r²SCAN single point, 6 runs: from 25 s (8 atoms, 144 k-points) to 68 s (24 atoms, 9 k-points, cell with vacuum) on 4 vCPUs (AMD EPYC), summing to 4.5 min.", "r²SCAN relaxation in a fixed cell, 6 runs (cell with vacuum): from 57 s (24 atoms, 16 k-points, 8 steps) to 3.7 min (40 atoms, 36 k-points, 5 steps) on 16 vCPUs (AMD EPYC), summing to 14 min.", "HSE06 single point with band energies, 2 runs (8 atoms, 75 k-points): 30 s (bands at 1 k-point) and 1.9 min (bands at 3 k-points) on 16 vCPUs.", "HSE06 single point, 3 runs: from 23 s (8 atoms, 75 k-points) to 37 min (24 atoms, 16 k-points, cell with vacuum) on 16 vCPUs (AMD EPYC), summing to 49 min.", "r²SCAN single point with band energies, 2 runs (8 atoms, bands at 1 k-point): 11 s (75 k-points) and 15 s (5×5×5 k-mesh) on 4 vCPUs (AMD EPYC).", "Together these used 38 vCPU-hours.", "These runs were for 9 cuts of its faces together."]}}